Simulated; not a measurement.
{"formula": "BiGa2BO6", "space_group": "C2/c", "property": "refractive index and optical absorption", "method": {"name": "r²SCAN with spin–orbit coupling, by independent particles, with the shift that would give HSE06's gap without the coupling, and without excitons, local fields or phonons", "program": "dft", "known_error": "In our tests it missed 15 measured gaps of compounds of Tl, Pb or Bi by 0.4 eV on average, mostly too low, and eight refractive indices were 4% too high."}, "notes": ["Each transition is smeared by 0.1 eV, which limits how well an onset is placed.", "Local fields, which are strong in a molecule or a molecular ion, would lower the index most along its bonds, and can halve the birefringence.", "The remaining notes are on the crystal's structure and ground state.", "With spin–orbit coupling a gap in r²SCAN is usually too narrow, so it needn't be nearer the real one than the gap without."], "structure": {"cell": {"a": 10.525, "b": 8.685, "c": 6.043, "beta": 118.98}, "sites": [["Bi", "4e", 0, 0.1874, 0.25], ["Ga", "8f", 0.2026, 0.4325, 0.1399], ["B", "4e", 0, 0.8187, 0.25], ["O", "8f", 0.0853, 0.2694, 0.9799], ["O", "8f", 0.0987, 0.0841, 0.6978], ["O", "8f", 0.1662, 0.4106, 0.4136]], "relaxed_in": "r²SCAN", "starting_structure": "a calculated one from the Alexandria database"}, "values": {"refractive_index_at_long_wavelengths": 2.02, "electronic_permittivity": 4.07, "refractive_index_at_589_nm": 2.08, "refractive_index_at_589_nm_by_polarisation": {"nearly perpendicular to the bc plane": 2.03, "along b": 2.09, "at 3° from c": 2.13}, "birefringence_at_long_wavelengths": 0.095, "birefringence_at_589_nm": 0.1, "abbe_number": 22, "onset_of_direct_absorption_at_1_per_μm_eV": 4.23, "onset_above_band_gap_eV": 0.29, "onset_of_direct_absorption_at_10_per_μm_eV": 4.44, "direct_absorption_at_589_nm_per_μm": 0, "efficiency_of_an_ideal_solar_cell_0.5_μm_thick_by_direct_absorption_percent": 0.0}, "ground_state": {"method": "r²SCAN", "program": "dft", "energy_above_hull_meV_per_atom": 83, "magnetic_order": "none"}, "notes_on_the_results": {"notes": ["Every transition is moved up by 0.77 eV, which without the coupling would make the least direct gap 4.38 eV, as in HSE06. The coupling narrows r²SCAN's least direct gap by 0.43 eV, to 3.18 eV, which the shift makes 3.95 eV. It narrows r²SCAN's band gap by 0.42 eV, and the same change turns the 4.36 eV in HSE06 into 3.94 eV.", "Some polarisation reaches 1 per μm at 4.15 eV, and at 4.29 eV all of them do, a spread of 0.14 eV. The first polarisation lies along b and the last at 14° from a, 90° apart.", "Up to 11 eV, the mean ε₂, smoothed by 0.1 eV, has peaks of 4.3 at 4.8 eV and 3.5 at 8.6 eV.", "Without the coupling, by the same functional and shift, absorption would reach 1 per μm at 4.78 eV, which is 0.42 eV above its band gap of 4.36 eV; the spread between polarisations would be 0.12 eV; the index at 589 nm would be 2.03; the Abbe number would be 28.4; a film's efficiency would be 0.0%.", "The remaining notes are on the crystal's structure and ground state.", "Without spin–orbit coupling, a wide gap in r²SCAN of an oxide of Bi is typically within about 10% of the measured edge of absorption."]}, "run_times": {"this_property": ["r²SCAN single point (20 atoms, 45 k-points): 12 s on 4 vCPUs (AMD EPYC).", "HSE06 single point with band energies (20 atoms, 3×3×3 k-mesh, bands at 8 k-points): 20 s on 16 vCPUs (AMD EPYC).", "r²SCAN+SOC single point with band energies (20 atoms, 45 k-points, with a search for the band edges over many further k-points): 16 s on 16 vCPUs (AMD EPYC).", "r²SCAN+SOC single point with independent-particle optics (20 atoms, 48 k-points, 1,296-point k-mesh for the optics, 270 bands): 9.8 min on 16 vCPUs (AMD EPYC).", "r²SCAN single point with independent-particle optics (20 atoms, 48 k-points, 1,296-point k-mesh for the optics, 135 bands): 61 s on 16 vCPUs (AMD EPYC).", "r²SCAN single point with independent-particle optics (20 atoms, 75 k-points, 135 bands, k·p interpolation between the k-points): 64 s on 4 vCPUs (AMD EPYC).", "Together these used 3.1 vCPU-hours."]}}